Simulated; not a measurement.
{"formula": "Bi3SbSe6", "space_group": "P2_1/m", "property": "electronic permittivity and Born charges", "method": {"name": "HSE06 perturbation theory, with the ions held, on the structure from r²SCAN+rVV10", "program": "dft", "known_error": "In our tests of HSE06 on 19 crystals without moments, the electronic permittivity was typically 2% from the measured one, and at worst 35% too low."}, "notes": ["The indices and the reflectance, at normal incidence, hold well below the gap and above the vibrations, and the polarisability is by Clausius and Mossotti's relation. A single permittivity is a mean over directions, and the single index and the reflectance follow from the mean electronic permittivity. The principal indices are listed lowest first, and the birefringence is their spread.", "Tensors have x along a and y in the plane of a and b, and a Born tensor is that of the atom at its site's listed position, with a row for each direction of the field. An element's sites are numbered in the structure's order.", "The structure's stability wasn't tested in HSE06.", "The remaining notes are on the crystal's structure and ground state.", "The ground state's band edges weren't searched for again with spin–orbit coupling, so its gap with that may be too wide. The ground state's two gaps alone don't show whether spin–orbit coupling has inverted the bands.", "Without spin–orbit coupling, the gap in r²SCAN+rVV10 of a compound of Pb, Bi or Po can be far wider than the real one, as it is in PbTe and Bi₂Te₃.", "With spin–orbit coupling a gap in r²SCAN+rVV10 is usually too narrow, unless the bands are inverted, so it needn't be nearer the real one than the gap without."], "caution": "Some of these results are doubtful; see the notes after them.", "values": {"electronic_permittivity": 13.8, "refractive_index": 3.72, "principal_refractive_indices": [3.299, 3.834, 3.98], "birefringence": 0.681, "reflectance_below_the_gap": 0.332, "electronic_polarisability_Å3_per_formula_unit": 56.6, "electronic_permittivity_tensor": [[14.2, 0, 1.3], [0, 15.8, 0], [1.3, 0, 11.4]], "born_charges_e": [{"site": "Bi1", "mean": 4.3, "tensor": [[4.37, 0, 1.09], [0, 5.07, 0], [0.79, 0, 3.45]]}, {"site": "Bi2", "mean": 5.41, "tensor": [[4.26, 0, -0.2], [0, 6.44, 0], [0.21, 0, 5.54]]}, {"site": "Bi3", "mean": 5.25, "tensor": [[6.36, 0, 1.82], [0, 6.14, 0], [1.23, 0, 3.23]]}, {"site": "Sb", "mean": 4.85, "tensor": [[5.66, 0, -0.39], [0, 6.82, 0], [0.59, 0, 2.07]]}, {"site": "Se1", "mean": -3.58, "tensor": [[-2.65, 0, -1.31], [0, -6.12, 0], [-0.73, 0, -1.96]]}, {"site": "Se2", "mean": -3.0, "tensor": [[-2.98, 0, -0.93], [0, -3.66, 0], [-1.04, 0, -2.35]]}, {"site": "Se3", "mean": -3.99, "tensor": [[-4.03, 0, -0.76], [0, -4.86, 0], [-1.1, 0, -3.07]]}, {"site": "Se4", "mean": -3.67, "tensor": [[-3.72, 0, -0.14], [0, -3.07, 0], [0.51, 0, -4.23]]}, {"site": "Se5", "mean": -2.7, "tensor": [[-3.59, 0, 0.34], [0, -3.43, 0], [-0.66, 0, -1.06]]}, {"site": "Se6", "mean": -2.88, "tensor": [[-3.68, 0, 0.49], [0, -3.34, 0], [0.19, 0, -1.61]]}]}, "structure": {"cell": {"a": 12.197, "b": 4.093, "c": 12.313, "beta": 107.94}, "sites": [["Bi", "2e", 0.0451, 0.25, 0.3364], ["Bi", "2e", 0.4246, 0.25, 0.8526], ["Bi", "2e", 0.6528, 0.25, 0.5692], ["Sb", "2e", 0.8157, 0.25, 0.0231], ["Se", "2e", 0.0349, 0.25, 0.8861], ["Se", "2e", 0.2344, 0.25, 0.2616], ["Se", "2e", 0.3906, 0.25, 0.0688], ["Se", "2e", 0.431, 0.25, 0.608], ["Se", "2e", 0.752, 0.25, 0.2088], ["Se", "2e", 0.8702, 0.25, 0.5069]], "relaxed_in": "r²SCAN+rVV10", "starting_structure": "a calculated one from the Alexandria database"}, "ground_state": {"method": "r²SCAN+rVV10", "program": "dft", "energy_above_hull_meV_per_atom": 24, "magnetic_order": "none"}, "notes_on_the_results": {"notes": ["Light that passes straight through the layers has indices of 3.301 and 3.980, which differ by 0.679.", "Where the gap without exact exchange is narrow or closed, as it is here, HSE06's electronic permittivity can be far off. In our test on PbS, as HSE06 relaxed it, it was 24% too low.", "Spin–orbit coupling may invert the bands, and these values, which leave it out, could then be far off."]}, "run_times": {"this_property": ["HSE06 single point (20 atoms, 18 k-points): 41 s on 16 vCPUs (AMD EPYC).", "HSE06 DFPT permittivity and Born charges with their ground state (20 atoms, 18 k-points, further k-points of its own for the field's response): 14 min on 32 vCPUs (AMD EPYC).", "Together these used 7.8 vCPU-hours."]}}